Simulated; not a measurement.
{"formula": "C10H16MoN6", "space_group": "P-1", "property": "electric field gradients and quadrupole couplings", "method": {"name": "r²SCAN+rVV10", "program": "dft", "known_error": "In our tests on 74 crystals, 83 quadrupole couplings of various elements lay typically 10% from the measured ones, and within 25% four times in five, though small ones can be far off."}, "notes": ["The gradients are for atoms at rest. Vzz is the tensor's principal value of largest size. A coupling is the size of eQVzz/h, for the isotope's tabulated quadrupole moment Q (Stone, IAEA, INDC(NDS)-0833, 2021). A site's number counts its element's sites in the structure's order.", "Our tests had no ²H, and no ¹⁴N in a molecule. Where water or a CH₃, NH₃ or NH₄ group turns, a measured coupling is an average, and can be far smaller."], "caution": "Some of these results are doubtful; see the notes after them.", "values": {"sites": {"Mo": {"Vzz_1e21_V_per_m2": 34.3, "asymmetry": 0.14, "isotope": "95Mo", "quadrupole_coupling_size_MHz": 18.3, "highest_NQR_line_MHz": 5.45}, "C1": {"Vzz_1e21_V_per_m2": 2.12, "asymmetry": 0.34}, "C2": {"Vzz_1e21_V_per_m2": 2.6, "asymmetry": 0.37}, "C3": {"Vzz_1e21_V_per_m2": 2.17, "asymmetry": 0.29}, "C4": {"Vzz_1e21_V_per_m2": 1.78, "asymmetry": 0.93}, "C5": {"Vzz_1e21_V_per_m2": -1.74, "asymmetry": 0.92}, "C6": {"Vzz_1e21_V_per_m2": 2.37, "asymmetry": 0.26}, "C7": {"Vzz_1e21_V_per_m2": 2.62, "asymmetry": 0.38}, "C8": {"Vzz_1e21_V_per_m2": 2.22, "asymmetry": 0.34}, "C9": {"Vzz_1e21_V_per_m2": 2.58, "asymmetry": 0.33}, "C10": {"Vzz_1e21_V_per_m2": 2.18, "asymmetry": 0.32}, "N1": {"Vzz_1e21_V_per_m2": 6.36, "asymmetry": 0.53, "Vzz_axis": "at 46° to its shortest bond (to C)", "isotope": "14N", "quadrupole_coupling_size_MHz": 3.14, "highest_NQR_line_MHz": 2.77}, "N2": {"Vzz_1e21_V_per_m2": 6.19, "asymmetry": 0.52, "Vzz_axis": "at 46° to its shortest bond (to C)", "isotope": "14N", "quadrupole_coupling_size_MHz": 3.06, "highest_NQR_line_MHz": 2.69}, "N3": {"Vzz_1e21_V_per_m2": -9.81, "asymmetry": 0.16, "Vzz_axis": "at 71° to its shortest bond (to C)", "isotope": "14N", "quadrupole_coupling_size_MHz": 4.85, "highest_NQR_line_MHz": 3.83}, "N4": {"Vzz_1e21_V_per_m2": 6.17, "asymmetry": 0.5, "Vzz_axis": "at 46° to its shortest bond (to C)", "isotope": "14N", "quadrupole_coupling_size_MHz": 3.05, "highest_NQR_line_MHz": 2.67}, "N5": {"Vzz_1e21_V_per_m2": 6.3, "asymmetry": 0.51, "Vzz_axis": "along a", "isotope": "14N", "quadrupole_coupling_size_MHz": 3.12, "highest_NQR_line_MHz": 2.74}, "N6": {"Vzz_1e21_V_per_m2": -10.0, "asymmetry": 0.14, "Vzz_axis": "at 69° to its shortest bond (to C)", "isotope": "14N", "quadrupole_coupling_size_MHz": 4.95, "highest_NQR_line_MHz": 3.89}, "H1": {"Vzz_1e21_V_per_m2": 2.5, "asymmetry": 0.06, "isotope": "2H", "quadrupole_coupling_size_MHz": 0.173, "highest_NQR_line_MHz": 0.132}, "H2": {"Vzz_1e21_V_per_m2": 2.65, "asymmetry": 0.03, "isotope": "2H", "quadrupole_coupling_size_MHz": 0.183, "highest_NQR_line_MHz": 0.139}, "H3": {"Vzz_1e21_V_per_m2": 2.8, "asymmetry": 0.04, "isotope": "2H", "quadrupole_coupling_size_MHz": 0.193, "highest_NQR_line_MHz": 0.147}, "H4": {"Vzz_1e21_V_per_m2": 2.74, "asymmetry": 0.03, "isotope": "2H", "quadrupole_coupling_size_MHz": 0.189, "highest_NQR_line_MHz": 0.144}, "H5": {"Vzz_1e21_V_per_m2": 2.67, "asymmetry": 0.04, "isotope": "2H", "quadrupole_coupling_size_MHz": 0.184, "highest_NQR_line_MHz": 0.14}, "H6": {"Vzz_1e21_V_per_m2": 2.79, "asymmetry": 0.04, "isotope": "2H", "quadrupole_coupling_size_MHz": 0.193, "highest_NQR_line_MHz": 0.146}, "H7": {"Vzz_1e21_V_per_m2": 2.57, "asymmetry": 0.06, "isotope": "2H", "quadrupole_coupling_size_MHz": 0.177, "highest_NQR_line_MHz": 0.135}, "H8": {"Vzz_1e21_V_per_m2": 2.77, "asymmetry": 0.03, "isotope": "2H", "quadrupole_coupling_size_MHz": 0.192, "highest_NQR_line_MHz": 0.145}, "H9": {"Vzz_1e21_V_per_m2": 2.5, "asymmetry": 0.06, "isotope": "2H", "quadrupole_coupling_size_MHz": 0.173, "highest_NQR_line_MHz": 0.132}, "H10": {"Vzz_1e21_V_per_m2": 2.78, "asymmetry": 0.02, "isotope": "2H", "quadrupole_coupling_size_MHz": 0.192, "highest_NQR_line_MHz": 0.145}, "H11": {"Vzz_1e21_V_per_m2": 2.74, "asymmetry": 0.04, "isotope": "2H", "quadrupole_coupling_size_MHz": 0.189, "highest_NQR_line_MHz": 0.144}, "H12": {"Vzz_1e21_V_per_m2": 2.66, "asymmetry": 0.04, "isotope": "2H", "quadrupole_coupling_size_MHz": 0.184, "highest_NQR_line_MHz": 0.14}, "H13": {"Vzz_1e21_V_per_m2": 2.74, "asymmetry": 0.04, "isotope": "2H", "quadrupole_coupling_size_MHz": 0.19, "highest_NQR_line_MHz": 0.144}, "H14": {"Vzz_1e21_V_per_m2": 2.81, "asymmetry": 0.04, "isotope": "2H", "quadrupole_coupling_size_MHz": 0.194, "highest_NQR_line_MHz": 0.148}, "H15": {"Vzz_1e21_V_per_m2": 2.57, "asymmetry": 0.06, "isotope": "2H", "quadrupole_coupling_size_MHz": 0.177, "highest_NQR_line_MHz": 0.136}, "H16": {"Vzz_1e21_V_per_m2": 2.63, "asymmetry": 0.04, "isotope": "2H", "quadrupole_coupling_size_MHz": 0.182, "highest_NQR_line_MHz": 0.138}}}, "structure": {"cell": {"a": 7.182, "b": 8.2, "c": 10.488, "alpha": 106.12, "beta": 104.76, "gamma": 99.05}, "sites": [["Mo", "2i", 0.1252, 0.004, 0.465], ["C", "2i", 0.0262, 0.2319, 0.8814], ["C", "2i", 0.0227, 0.5967, 0.7443], ["C", "2i", 0.1147, 0.2779, 0.2721], ["C", "2i", 0.1148, 0.7705, 0.6276], ["C", "2i", 0.2326, 0.2286, 0.7556], ["C", "2i", 0.2408, 0.2626, 0.9776], ["C", "2i", 0.3343, 0.6072, 0.6592], ["C", "2i", 0.4001, 0.7425, 0.5916], ["C", "2i", 0.4554, 0.7347, 0.1088], ["C", "2i", 0.4639, 0.7563, 0.2616], ["N", "2i", 0.0415, 0.1817, 0.7396], ["N", "2i", 0.0615, 0.2019, 0.3731], ["N", "2i", 0.1951, 0.6877, 0.7197], ["N", "2i", 0.2224, 0.8078, 0.5498], ["N", "2i", 0.323, 0.1899, 0.6604], ["N", "2i", 0.3571, 0.3122, 0.893], ["H", "2i", 0.0435, 0.5342, 0.3347], ["H", "2i", 0.0261, 0.6475, 0.0946], ["H", "2i", 0.0602, 0.5838, 0.848], ["H", "2i", 0.0789, 0.8697, 0.1059], ["H", "2i", 0.0867, 0.1748, 0.1716], ["H", "2i", 0.2712, 0.3469, 0.3095], ["H", "2i", 0.2677, 0.1409, 0.9959], ["H", "2i", 0.2751, 0.3648, 0.0784], ["H", "2i", 0.2593, 0.4776, 0.5801], ["H", "2i", 0.3287, 0.634, 0.031], ["H", "2i", 0.3865, 0.8533, 0.3028], ["H", "2i", 0.3928, 0.632, 0.2695], ["H", "2i", 0.4499, 0.6852, 0.5029], ["H", "2i", 0.4558, 0.5936, 0.7392], ["H", "2i", 0.4552, 0.8599, 0.0887], ["H", "2i", 0.4759, 0.1501, 0.3311]], "relaxed_in": "r²SCAN+rVV10", "starting_structure": "a measured one from the Crystallography Open Database"}, "ground_state": {"method": "r²SCAN+rVV10", "program": "dft", "energy_above_hull_meV_per_atom": 215, "magnetic_order": "none"}, "notes_on_the_results": {"notes": ["By Löwdin's projections, N1's p orbital along the axis of Vzz holds 1.12 electrons, and the two across it 1.47 each on average; N3's p orbital along the axis of Vzz holds 1.65 electrons, and the two across it 1.15 each on average; N6's p orbital along the axis of Vzz holds 1.65 electrons, and the two across it 1.15 each on average. These counts move charge from anions to cations, so they compare only between sites with like neighbours, and to about 0.03 electron. In our tests such counts followed large changes of a gradient, but not always those of about 10%.", "Where the asymmetry is near 1, Vzz's sign and axis say little.", "The remaining notes are on the crystal's structure and ground state.", "In our tests on crystals of molecules, so narrow a gap in r²SCAN+rVV10 was typically 25 to 40% narrower than HSE06's."]}, "run_times": {"this_property": ["r²SCAN+rVV10 single point with electric field gradients (66 atoms, 80 k-points): 29 s on 16 vCPUs (AMD EPYC).", "r²SCAN+rVV10 single point (66 atoms, 80 k-points): 40 s on 16 vCPUs (AMD EPYC).", "Together these used 18 vCPU-minutes."]}}